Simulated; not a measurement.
{"material": "amorphous SiO₂/largely crystalline HfO₂ with an oxide layer of 75% Dy and 25% Y", "family": "dipole layers between amorphous silica and largely crystalline hafnia", "design": {"dopant": "Y", "codopant": "Dy", "share": 75}, "added_cations_1e14_per_cm2": {"Dy": 5.44, "Y": 1.81}, "method": "Learned potentials made this structure. NEP89 quenched the two films, and PET-MAD relaxed them, and then, with every mass set to 25 u, melted the middle of the stack at 5000 K, held it at 3200 K for 4.5 ps, cooled it to 1400 K in 9 ps and then to 100 K, and relaxed it. r²SCAN in our DFT code at 500 eV (PAW, Γ point, dipole correction) then relaxed it for up to 12 steps, towards 0.12 eV/Å. Atoms tagged 0 stayed where the potentials put them, and those tagged 2 moved as one body. The undoped stacks' and crystalline oxides' values were calculated beforehand in our DFT code, with the same PAW files. A threshold shift is the vacuum step of a blank, which is the same stack with a layer of HfO₂, less this stack's. The learned potential is poor for open 4f shells, so it melted Y in place of Dy, and only the DFT relaxation tells the two apart. There Dy is trivalent, with its 4f electrons held in the core, so their levels are left out of the gap.", "check_against_measurements": "This method missed its check: for six elements, differences between mean shifts were 0.32 V off, where 0.25 was allowed and predicting no change gives 0.44. That supports a large change's direction, and not its size. The other quantities are unchecked. Measured with Dy alone, in other stacks: about −0.25 V from a 1 nm cap, of which an unknown share reached the interface (Van Elshocht et al., Journal of Vacuum Science and Technology B 27, 209, 2009). Measured with Y alone, in other stacks: −0.14 V for 0.1 nm of its oxide, and −0.22 V for 0.7 nm (Zheng et al., IEEE Transactions on Electron Devices, 2022).", "limits": "There is no silicon channel, gate metal or fixed charge, and the layer was put at the interface by hand. The potentials have no explicit long-range electrostatics. PET-MAD's energies favour large dipoles more than r²SCAN's do, so it probably exaggerates differences between layers. The slab's free faces can set its gap. The melt's height is fixed by an assumed volume for each oxide, which the added thickness mostly repeats.", "note": "This is one small glass. Its step scatters from glass to glass by 0.6 to 1.2 V, depending on the layer, so only the mean of many is a prediction. A state's shares are as our DFT code divides it among the atoms, and another division would give other shares.", "caution": "Some of these results are doubtful; see the notes after them.", "zero_of_the_shifts": "The blank only adds HfO₂ to HfO₂, which should shift nothing, yet its vacuum step lies 0.26 ± 0.05 V from that of the stack with no layer, for an unknown cause. So the zero of these shifts is unsure by about that much, and those from the blank were mostly more negative than the measured ones.", "threshold_shift_of_all_cells_V": {"mean": -0.321, "standard_error": 0.068, "cells": 128, "mean_from_the_stack_with_no_layer": -0.056}, "r2SCAN": {"vacuum_step_hafnia_less_silica_eV": -1.639, "slab_gap_eV": 4.333, "highest_filled_state_shares": {"O": 0.95, "Si": 0.01, "Hf": 0.01, "Y": 0.0, "Dy": 0.02}, "lowest_empty_state_shares": {"O": 0.4, "Si": 0.0, "Hf": 0.6, "Y": 0.0, "Dy": 0.0}, "threshold_shift_V": -0.284, "largest_force_left_eV_per_angstrom": 0.089, "dopants": {"Dy": {"effective_coordination_number": 5.17, "oxygen_bond_angstrom": 2.251, "share_of_its_oxygens_on_Si": 0.48, "share_of_its_oxygens_on_Hf": 0.67}, "Y": {"effective_coordination_number": 4.77, "oxygen_bond_angstrom": 2.283, "share_of_its_oxygens_on_Si": 0.6, "share_of_its_oxygens_on_Hf": 0.6}}, "Si_O_Si_bridges": 40, "oxygens_on_one_Si": 16, "O_O_bonds": 0}, "structure_from_the_learned_potentials": {"cell_angstrom": [10.5, 10.5, 29.0], "elements": "O O O O O Si O Si O O O O Si O Si O Si O Si O O O O Si O Si Si Si O Si O O O Si O Si Si O Si Si O O Si O O Si O Si O O O O O O O Si Si O O O O Si O O O O O O Si O O Si O O O O Hf O Hf Hf Hf Hf O O O O O O O Hf O O O O O O Hf O Hf Hf O O O O O O Hf O O O O Hf O Hf O O O Hf O Hf O O O O Hf O O O O O Hf Hf Hf O O Hf Hf O O Hf O Hf Hf Hf Y O O Dy Dy O O O O Dy O Dy O Dy O O Dy O O Y", "tags": "11101000101010011001111111101001000111111101001000110011101000000100001011211122222121222121112122121111212211212121222222112212221211111211211211111111111111111111", "positions_angstrom": [[4.19, 1.698, 10.386], [2.363, 7.772, 9.834], [7.207, 4.902, 11.887], [7.817, 4.798, 7.9], [1.062, 4.728, 11.76], [1.522, 1.25, 6.15], [5.402, 3.393, 7.644], [4.64, 0.647, 6.281], [9.317, 9.043, 13.496], [2.52, 8.545, 5.33], [4.197, 4.594, 9.703], [1.077, 5.396, 6.63], [4.562, 0.424, 9.414], [9.558, 6.74, 7.862], [8.636, 4.002, 6.744], [9.464, 1.105, 9.344], [6.716, 10.051, 11.582], [3.071, 0.876, 6.036], [10.462, 2.067, 8.503], [4.103, 6.612, 12.416], [7.322, 8.568, 11.845], [7.642, 6.631, 9.863], [4.926, 0.68, 15.125], [10.234, 3.912, 15.901], [9.85, 2.412, 11.691], [8.324, 7.903, 12.952], [5.562, 9.871, 14.457], [1.106, 8.886, 6.047], [9.193, 5.064, 16.306], [4.436, 5.568, 5.648], [0.708, 10.421, 5.587], [0.741, 3.006, 9.575], [4.964, 9.688, 5.647], [10.241, 6.297, 6.442], [1.336, 2.779, 5.544], [0.204, 9.781, 13.012], [8.302, 5.763, 11.145], [6.981, 2.872, 14.759], [3.463, 1.804, 11.848], [9.423, 0.975, 10.952], [6.086, 10.43, 13.017], [9.368, 5.039, 10.095], [2.011, 4.146, 6.176], [10.401, 10.307, 11.477], [1.316, 8.785, 7.674], [4.153, 4.334, 8.128], [1.928, 2.399, 11.834], [5.995, 3.208, 6.119], [0.04, 7.7, 5.664], [4.352, 5.691, 7.269], [1.334, 3.974, 16.149], [9.139, 6.746, 12.155], [7.597, 3.036, 6.014], [9.241, 5.176, 5.775], [3.155, 10.155, 9.292], [0.725, 3.291, 11.141], [7.304, 7.894, 15.736], [9.753, 3.099, 7.485], [7.924, 0.683, 11.497], [5.626, 4.54, 5.254], [3.855, 8.33, 7.569], [4.02, 8.399, 5.939], [4.667, 7.1, 5.203], [5.421, 1.825, 5.515], [1.115, 1.322, 7.695], [5.763, 10.162, 10.278], [2.792, 3.655, 7.53], [5.012, 0.698, 7.865], [2.661, 8.774, 8.591], [3.067, 4.83, 5.134], [4.255, 3.031, 12.669], [8.626, 5.834, 8.83], [0.354, 0.544, 14.028], [9.232, 0.494, 20.218], [2.194, 2.073, 23.864], [3.388, 0.484, 12.71], [2.298, 6.655, 18.076], [0.826, 8.019, 18.602], [7.444, 8.471, 23.437], [2.192, 5.884, 22.342], [0.443, 8.472, 23.44], [0.444, 3.22, 23.439], [7.444, 6.998, 22.049], [6.104, 8.765, 18.742], [0.443, 9.722, 21.855], [8.954, 8.472, 19.529], [0.444, 1.749, 22.05], [5.695, 7.326, 23.863], [0.444, 4.472, 21.857], [5.502, 6.932, 18.438], [9.191, 9.765, 23.81], [9.581, 2.421, 16.295], [2.162, 6.018, 13.947], [2.903, 7.101, 16.291], [9.192, 2.073, 23.863], [7.389, 3.37, 17.868], [3.944, 8.47, 23.44], [7.442, 1.748, 22.049], [0.318, 9.707, 19.633], [5.693, 5.884, 22.341], [9.158, 3.181, 19.774], [5.868, 3.303, 19.957], [4.078, 5.413, 18.105], [6.82, 9.403, 15.376], [2.193, 7.324, 23.866], [0.871, 2.792, 18.495], [5.692, 0.635, 22.339], [9.193, 7.324, 23.865], [5.704, 0.47, 20.139], [5.682, 5.842, 20.189], [3.941, 4.47, 21.858], [9.383, 6.938, 18.304], [7.443, 9.721, 21.853], [2.598, 2.392, 17.226], [3.941, 9.72, 21.856], [7.638, 0.676, 18.154], [2.191, 9.766, 23.814], [2.193, 0.635, 22.34], [0.444, 6.998, 22.05], [9.193, 0.636, 22.338], [5.693, 2.075, 23.864], [5.693, 4.516, 23.816], [3.106, 0.502, 17.338], [0.467, 5.596, 18.17], [7.443, 3.22, 23.44], [3.944, 1.748, 22.05], [7.424, 5.969, 18.296], [3.943, 6.997, 22.053], [7.441, 4.471, 21.856], [2.19, 4.515, 23.816], [7.521, 4.424, 19.683], [9.194, 5.885, 22.34], [7.463, 9.884, 19.692], [0.064, 0.226, 17.993], [9.264, 5.707, 20.138], [3.902, 6.657, 14.583], [4.107, 4.321, 19.814], [9.193, 4.514, 23.813], [2.824, 2.212, 15.014], [9.392, 1.756, 18.276], [5.694, 9.766, 23.813], [0.396, 4.321, 19.722], [4.928, 2.72, 14.739], [3.943, 3.22, 23.441], [7.05, 4.703, 16.193], [7.579, 7.229, 14.237], [8.581, 7.854, 16.688], [5.791, 1.93, 18.278], [1.847, 3.938, 13.877], [4.839, 4.848, 14.654], [4.678, 2.999, 16.689], [4.38, 8.759, 14.424], [3.666, 7.832, 18.988], [5.078, 4.898, 11.602], [3.55, 2.629, 18.995], [2.01, 6.973, 11.796], [1.474, 8.813, 13.086], [2.674, 10.491, 14.648], [6.06, 6.947, 16.304], [2.023, 0.147, 20.208], [3.839, 9.948, 19.385], [2.232, 5.333, 20.111], [10.162, 3.708, 14.238], [8.96, 1.958, 14.15]]}, "structure_after_r2SCAN": {"cell_angstrom": [10.5, 10.5, 29.0], "elements": "O O O O O Si O Si O O O O Si O Si O Si O Si O O O O Si O Si Si Si O Si O O O Si O Si Si O Si Si O O Si O O Si O Si O O O O O O O Si Si O O O O Si O O O O O O Si O O Si O O O O Hf O Hf Hf Hf Hf O O O O O O O Hf O O O O O O Hf O Hf Hf O O O O O O Hf O O O O Hf O Hf O O O Hf O Hf O O O O Hf O O O O O Hf Hf Hf O O Hf Hf O O Hf O Hf Hf Hf Y O O Dy Dy O O O O Dy O Dy O Dy O O Dy O O Y", "tags": "11101000101010011001111111101001000111111101001000110011101000000100001011211122222121222121112122121111212211212121222222112212221211111211211211111111111111111111", "positions_angstrom": [[4.063, 1.777, 10.315], [2.364, 7.781, 9.819], [7.152, 4.993, 11.9], [7.817, 4.798, 7.9], [1.0, 4.863, 11.645], [1.522, 1.25, 6.15], [5.402, 3.393, 7.644], [4.64, 0.647, 6.281], [9.241, 9.146, 13.438], [2.52, 8.545, 5.33], [4.202, 4.627, 9.696], [1.077, 5.396, 6.63], [4.483, 0.492, 9.387], [9.558, 6.74, 7.862], [8.636, 4.002, 6.744], [9.432, 1.122, 9.301], [6.657, 10.21, 11.512], [3.071, 0.876, 6.036], [10.462, 2.067, 8.503], [4.039, 6.876, 12.336], [7.263, 8.729, 11.753], [7.625, 6.654, 9.83], [4.832, 0.908, 15.077], [10.027, 4.16, 15.622], [9.765, 2.533, 11.591], [8.254, 8.037, 12.842], [5.442, 10.136, 14.32], [1.106, 8.886, 6.047], [9.006, 5.339, 15.956], [4.436, 5.568, 5.648], [0.708, 10.421, 5.587], [0.73, 3.059, 9.517], [4.964, 9.688, 5.647], [10.241, 6.297, 6.442], [1.336, 2.779, 5.544], [0.123, 9.91, 12.997], [8.257, 5.818, 11.137], [6.822, 3.022, 14.588], [3.351, 1.947, 11.774], [9.377, 1.071, 10.905], [5.993, 10.684, 12.896], [9.32, 5.038, 10.121], [2.011, 4.146, 6.176], [10.347, 10.413, 11.45], [1.316, 8.785, 7.674], [4.153, 4.334, 8.128], [1.807, 2.509, 11.78], [5.995, 3.208, 6.119], [0.04, 7.7, 5.664], [4.352, 5.691, 7.269], [1.12, 4.191, 15.925], [9.084, 6.864, 12.089], [7.597, 3.036, 6.014], [9.241, 5.176, 5.775], [3.104, 10.181, 9.264], [0.636, 3.418, 11.057], [7.142, 8.14, 15.519], [9.753, 3.099, 7.485], [7.875, 0.825, 11.446], [5.626, 4.54, 5.254], [3.855, 8.33, 7.569], [4.02, 8.399, 5.939], [4.667, 7.1, 5.203], [5.421, 1.825, 5.515], [1.115, 1.322, 7.695], [5.706, 10.272, 10.225], [2.792, 3.655, 7.53], [5.012, 0.698, 7.865], [2.661, 8.774, 8.591], [3.067, 4.83, 5.134], [4.112, 3.235, 12.54], [8.626, 5.834, 8.83], [0.232, 0.684, 13.99], [9.014, 0.843, 19.915], [1.974, 2.418, 23.559], [3.333, 0.681, 12.715], [2.085, 6.989, 17.792], [0.621, 8.356, 18.317], [7.224, 8.815, 23.132], [1.972, 6.229, 22.037], [0.224, 8.816, 23.135], [0.224, 3.565, 23.134], [7.224, 7.342, 21.744], [5.889, 9.063, 18.472], [0.223, 10.067, 21.55], [8.759, 8.814, 19.275], [0.224, 2.094, 21.745], [5.475, 7.67, 23.558], [0.224, 4.817, 21.552], [5.278, 7.237, 18.156], [8.972, 10.109, 23.506], [9.364, 2.699, 16.066], [2.164, 6.122, 13.844], [2.747, 7.49, 16.045], [8.973, 2.418, 23.558], [7.197, 3.664, 17.598], [3.724, 8.815, 23.136], [7.223, 2.092, 21.744], [0.113, 10.05, 19.329], [5.473, 6.229, 22.036], [8.939, 3.534, 19.506], [5.646, 3.632, 19.662], [3.86, 5.722, 17.804], [6.744, 9.66, 15.162], [1.973, 7.668, 23.561], [0.658, 3.095, 18.272], [5.473, 0.98, 22.034], [8.974, 7.668, 23.56], [5.494, 0.798, 19.843], [5.461, 6.162, 19.894], [3.722, 4.815, 21.553], [9.195, 7.27, 18.081], [7.223, 10.066, 21.549], [2.357, 2.633, 17.004], [3.722, 10.065, 21.551], [7.419, 0.972, 17.863], [1.971, 10.11, 23.509], [1.973, 0.98, 22.035], [0.224, 7.343, 21.746], [8.974, 0.98, 22.033], [5.474, 2.419, 23.559], [5.473, 4.861, 23.511], [2.847, 0.721, 17.073], [0.252, 5.914, 17.87], [7.224, 3.564, 23.135], [3.724, 2.093, 21.746], [7.215, 6.28, 18.004], [3.723, 7.341, 21.748], [7.221, 4.816, 21.552], [1.971, 4.86, 23.512], [7.296, 4.752, 19.387], [8.974, 6.229, 22.036], [7.244, 10.197, 19.398], [-0.148, 0.566, 17.698], [9.047, 6.046, 19.855], [3.882, 6.89, 14.434], [3.88, 4.631, 19.513], [8.973, 4.858, 23.508], [2.664, 2.393, 14.853], [9.15, 2.079, 18.047], [5.474, 10.11, 23.508], [0.182, 4.655, 19.434], [4.782, 2.911, 14.564], [3.724, 3.564, 23.136], [6.884, 4.978, 15.879], [7.417, 7.381, 14.073], [8.419, 8.132, 16.456], [5.588, 2.242, 18.007], [1.712, 4.078, 13.722], [4.879, 5.082, 14.434], [4.428, 3.296, 16.464], [4.299, 9.001, 14.289], [3.452, 8.129, 18.742], [5.013, 5.106, 11.592], [3.335, 2.914, 18.738], [1.902, 7.109, 11.779], [1.401, 8.955, 13.072], [2.547, 10.639, 14.656], [5.842, 7.245, 16.043], [1.814, 0.482, 19.907], [3.641, 10.242, 19.126], [2.018, 5.666, 19.808], [10.001, 3.875, 13.98], [8.784, 2.112, 13.979]]}, "notes_on_the_results": {"known_limit": "Where our DFT code holds a lanthanide's 4f shell in the core, it uses pslibrary's PAW files with an added f projector. That projector was set by agreement with VASP, so a repeat in VASP isn't wholly independent. "}, "run_times": ["melt and quench of 2 cells with the learned potential PET-MAD, 64 runs (164 atoms): 2,912 to 4,964 s each on 4 vCPUs (AMD EPYC, Intel Xeon).", "r²SCAN relaxation in our DFT code, 128 runs (164 atoms): 131 to 1,145 s each on 16 vCPUs (AMD EPYC, Intel Xeon).", "HSE06 single point in our DFT code, 4 runs (164 atoms): 548 to 1,209 s each on 16 vCPUs (AMD EPYC, Intel Xeon)."]}